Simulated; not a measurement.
{"formula": "La2Zn4Al3Sn", "space_group": "P-4m2", "property": "orbital make-up of the electronic states", "method": {"name": "r²SCAN, with Löwdin's projections of the states", "program": "our DFT code", "known_error": "In our tests on 61 crystals, our DFT code and VASP agreed within 0.05 eV on a centre and 1 point on a share nine times in ten, but another choice of orbitals often changes a share by 10 to 60% of itself, and typically moves a centre by 0.1 eV, or by 0.3 for an early metal's d and 0.7 for a metal's p."}, "notes": ["Our DFT code projects the states on free atoms' orbitals, made orthogonal by Löwdin's method, and our own script averages over energy, so counts and shares are approximate.", "A shell's centre is the mean energy of the middle 80% of its filled states, over all its element's atoms, and its marks are the means around their 10% and 90% points. Its count includes its share of the bonds, so a formally empty shell has one too.", "In our tests against measurement (in arXiv:1505.05245 and arXiv:2007.11150), r²SCAN put the d states of Zn and Cd 1.6 to 3.2 eV too high.", "Densities of states are of both spins, and are converged to about 5%, except beside narrow peaks and in dips. Those at the Fermi level are averaged over about 0.1 eV, so beside a steep edge they take in its tail.", "The rest of the states lies in shells that aren't named, such as most elements' outer s, or in no orbital, as between the atoms. Most metals' empty p shells aren't projected on, so their neighbours' counts and shares take in part of that weight.", "The d shell of La is wide enough to take in part of the neighbours' states, so its weight in the filled states and at the Fermi level can be too high.", "The f shell of La is empty in the free atom, so its count is mixed in from other states, and its weight in the filled states and at the Fermi level depends much on the projection.", "These states are calculated without spin–orbit coupling, which would split Sn 5p."], "values": {"filled_shells": {"La 5d": {"electrons_per_atom": 2.5, "centre_eV": -2.24, "lower_mark_eV": -6.4, "upper_mark_eV": -0.5}, "La 4f": {"electrons_per_atom": 0.2, "centre_eV": -1.54, "lower_mark_eV": -4.8, "upper_mark_eV": -0.2}, "Zn 3d": {"electrons_per_atom": 9.9, "centre_eV": -7.72, "lower_mark_eV": -8.0, "upper_mark_eV": -7.4}, "Al 3p": {"electrons_per_atom": 2.7, "centre_eV": -2.71, "lower_mark_eV": -7.0, "upper_mark_eV": -0.8}, "Sn 5s": {"electrons_per_atom": 1.4, "centre_eV": -7.94, "lower_mark_eV": -10.2, "upper_mark_eV": -3.2}, "Sn 5p": {"electrons_per_atom": 3.1, "centre_eV": -3.49, "lower_mark_eV": -7.2, "upper_mark_eV": -1.1}}, "states_at_the_fermi_level_per_eV_per_atom": 0.29, "mean_states_per_eV_per_atom_in_ranges_from_the_fermi_level": {"−1.5 to 0 eV": 0.45, "−0.3 to 0 eV": 0.27, "0 to 0.3 eV": 0.25, "0 to 1.5 eV": 0.43}, "shares_at_the_fermi_level_percent": {"La 5d": 32, "Al 3p": 28, "La 4f": 7, "Sn 5p": 7, "Sn 5s": 3, "Zn 3d": 1, "the rest": 22}, "states_at_the_fermi_level_per_eV_per_atom_of_its_element": {"La 5d": 0.45, "La 4f": 0.11, "Zn 3d": 0.009, "Al 3p": 0.26, "Sn 5s": 0.094, "Sn 5p": 0.21}}, "structure": {"cell": {"a": 4.373, "c": 10.812}, "sites": [["La", "2g", 0, 0.5, 0.2402], ["Zn", "1a", 0, 0, 0], ["Zn", "1b", 0.5, 0.5, 0], ["Zn", "2g", 0, 0.5, 0.6469], ["Al", "1c", 0.5, 0.5, 0.5], ["Al", "2g", 0, 0.5, 0.8758], ["Sn", "1d", 0, 0, 0.5]], "relaxed_in": "r²SCAN", "starting_structure": "a calculated one from the Alexandria database"}, "ground_state": {"method": "r²SCAN", "program": "our DFT code", "energy_above_hull_meV_per_atom": 34, "magnetic_order": "none"}, "notes_on_the_results": {"notes": ["Energies are from the Fermi level, and states are counted down to −12 eV, or −17 for La 5d, Zn 3d, Al 3p, Sn 5s and Sn 5p. A shell may have gaps between its marks, so its centre is a mean and needn't be a level. Weight in a distant band can pull a mark far out, and the centre too.", "Within 1.5 eV of the Fermi level the density of states, per eV and atom and averaged over about 0.1 eV, is highest (0.90) at +1.40 eV. Within 1.5 eV of the Fermi level it is lowest (0.14) at +0.40 eV."]}, "run_times": {"this_property": ["Our DFT code, r²SCAN single point with density of states (10 atoms, 256 k-points, 1,350-point k-mesh for the density of states): 26 s on 16 vCPUs (AMD EPYC)."]}}